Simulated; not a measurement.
{"formula": "KLiPtBr6", "space_group": "P312", "property": "relaxed structure and formation energy", "method": {"name": "r²SCAN+rVV10", "program": "dft"}, "notes": ["A learned potential took the relaxation's first steps, and DFT finished it. No distortion of lower symmetry was looked for, except any that an order of spins or orbitals brings, so the crystal may be unstable against one.", "The values with spin–orbit coupling rest on a further run, with no atom moved. All the others leave it out.", "The hull is built from a list of measured and predicted phases of these elements, in the same method. Most of those were relaxed by a learned potential and then loosely by DFT, which in a few left the potential's cell as it was.", "In our tests the cohesive energies of 22 transition metals missed by 0.4 eV per atom on average, and a compound carries its elements' errors in proportion.", "The formation energy is relative to bcc K, bcc Li, fcc Pt and solid Br₂.", "Our list of phases has no other structure of this formula, so none was compared.", "In our tests on compounds of Rh, Ir, Pd, Pt or Au with oxygen or a halogen, the gap in r²SCAN+rVV10 was typically 30 to 50% narrower than HSE06's, which may itself be too wide.", "With spin–orbit coupling a gap in r²SCAN+rVV10 is usually too narrow, so it needn't be nearer the real one than the gap without."], "structure": {"cell": {"a": 6.677, "c": 7.104}, "sites": [["K", "1a", 0, 0, 0], ["Li", "1d", "1/3", "2/3", 0.5], ["Pt", "1f", "2/3", "1/3", 0.5], ["Br", "6l", 0.3746, 0.0208, 0.7029]], "relaxed_in": "r²SCAN+rVV10", "before_relaxation": {"source": "a calculated one from the Alexandria database", "space_group": "P312", "cell": {"a": 6.833, "c": 7.315}, "sites": [["K", "1a", 0, 0, 0], ["Li", "1d", "1/3", "2/3", 0.5], ["Pt", "1f", "2/3", "1/3", 0.5], ["Br", "6l", 0.3789, 0.023, 0.6985]]}}, "values": {"formation_energy_eV_per_atom": -0.999, "energy_above_hull_meV_per_atom": 69, "cohesive_energy_eV_per_atom": 2.95, "band_gap_eV": 1.81, "gap_is_direct": false, "least_direct_gap_eV": 1.88, "density_g_per_cm3": 4.36, "volume_Å3_per_atom": 30.47, "magnetic_order": "none", "formation_energy_with_spin_orbit_eV_per_atom": -0.997, "band_gap_with_spin_orbit_eV": 1.69, "least_direct_gap_with_spin_orbit_eV": 1.74, "dimensions_of_bonding": 3, "is_polar": false, "nearest_neighbours_Å": {"Pt–Br": 2.48, "Li–Br": 2.66, "K–Br": 3.22}, "neighbours": {"K": "6 Br at 3.22 Å [KBr₆ octahedron, angles 82 to 101°]", "Li": "6 Br at 2.66 Å [LiBr₆ octahedron, angles 80 to 94°]", "Pt": "6 Br at 2.48 Å [PtBr₆ octahedron, angles 87 to 94°]", "Br": "1 Pt at 2.48 Å, 1 Li at 2.66 Å and 1 K at 3.22 Å"}, "shortest_distances_of_other_pairs_Å": {"Li–Pt": 3.85}, "lowest_mixture_of_other_formulas": [{"formula": "Li2PtBr6", "space_group": "P-31m", "share_of_atoms": 0.5, "formation_energy_eV_per_atom": -0.987, "structure_is_by_analogy": true}, {"formula": "K2PtBr6", "space_group": "P4/mnc", "share_of_atoms": 0.5, "formation_energy_eV_per_atom": -1.149, "structure_is_by_analogy": true}], "energy_above_that_mixture_meV_per_atom": 69}, "notes_on_the_results": {"notes": ["Through its 6 Br, Li shares edges with 3 Pt. Through its 6 Br, Pt shares edges with 3 Li. That count leaves out K.", "No moments survive from a start with parallel spins.", "The band gap is indirect, from a point near k = (0.33, 0.33, 0.01) to a point near k = (0.67, −0.33, 0.28). At their nearest, the two edges' k-points lie 0.25 Å⁻¹ apart. The least direct gap lies at a point near k = (0.67, −0.33, 0.14). Here k is in the reciprocal axes of the conventional cell."], "on_the_method": {"known_error": "On compounds with a large volume per atom in our tests, it missed measured formation enthalpies by 0.06 eV per atom and volumes by 1.7% on average. Its competing phases and elements may have used any of our builds. Put on one zero, their energies agreed within 0.13 meV per atom in nine of ten, but about one magnetic run in fifty ended in another state."}}, "run_times": {"relaxation_and_ground_state": ["The learned potential PET-MAD, first guess at the structure, which DFT may not use (9 atoms): 9 s on 4 vCPUs (Intel Xeon).", "r²SCAN+rVV10 single point, 3 runs (9 atoms): from 10 s (3×3×3 k-mesh) to 17 s (150 k-points) on 4 vCPUs (Intel Xeon), summing to 43 s.", "r²SCAN+rVV10 relaxation (9 atoms, 48 k-points, 5 steps): 18 s on 4 vCPUs (Intel Xeon).", "r²SCAN+rVV10 single point with band energies, 2 runs (9 atoms, 4×4×4 k-mesh): 20 s (bands at 25 k-points) and 23 s (bands at 36 k-points) on 4 vCPUs (Intel Xeon).", "r²SCAN+rVV10+SOC single point with band energies, 2 runs (9 atoms, 3×3×3 k-mesh): 6 s (with a search for the band edges over many further k-points) and 11 s (bands at 11 k-points) on 16 vCPUs (Intel Xeon).", "Together these used 12 vCPU-minutes."]}}